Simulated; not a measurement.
{"formula": "ZnCr2Se4", "space_group": "Fd-3m", "property": "an insulator's band gap by Slater's half-occupation idea, a semilocal stand-in for GW", "method": {"name": "the DFT-1/2 method, starting from the crystal as relaxed in r²SCAN", "program": "VASP 6.6.1; Quantum ESPRESSO 7.5 for the free atoms' tabulated potentials", "run_in": "PBEsol-1/2", "in_general": "Ferreira, Marques and Teles's method (2008) adds to PBEsol the change in an atom's potential on losing half an electron, cut off to give the widest gap. It is self-consistent, without spin–orbit coupling. Against Tran and Blaha's measured gaps (2017), ours average 0.3 eV too wide for 32 semiconductors (at worst 1.0), and too narrow for five wide-gap oxides (0.5), seven wide-gap halides (1.0), and copper(I) oxide and halides (0.9). Quantum ESPRESSO's atomic code gives that change in the potential, and VASP the levels. Our own scripts trim the change, add it to the PAW data, choose the shells and radii, and find the band edges.", "caveats": ["The method is poor for magnets. In our tests the gaps of Fe₂O₃, MnO and NiO lay 0.6, 1.6 and 3.3 eV under the measured ones, Cr₂O₃'s wasn't widened, and CoO's and EuO's stayed closed. Both spins have the same correction here, but Doumont, Tran and Blaha (2019) did little better on the first five with one that depends on the spin. It can also err the other way: ferromagnetic GdN got a least direct gap of 1.9 eV, for a measured optical gap of 0.9 (Trodahl et al., 2007).", "Its base functional and its rule for d shells were kept here partly because the alternatives overshot measured gaps further, and this crystal may have been among those compared."]}, "notes": ["The method is poor for magnets. In our tests the gaps of Fe₂O₃, MnO and NiO lay 0.6, 1.6 and 3.3 eV under the measured ones, Cr₂O₃'s wasn't widened, and CoO's and EuO's stayed closed. Both spins have the same correction here, but Doumont, Tran and Blaha (2019) did little better on the first five with one that depends on the spin. It can also err the other way: ferromagnetic GdN got a least direct gap of 1.9 eV, for a measured optical gap of 0.9 (Trodahl et al., 2007)."], "caution": "Some of these results are doubtful; see the notes after them.", "structure": {"origin_choice": 2, "cell": {"a": 10.536}, "sites": [["Zn", "8a", 0.125, 0.125, 0.125], ["Cr", "16d", 0.5, 0.5, 0.5], ["Se", "32e", 0.2594, 0.2594, 0.2594]], "relaxed_in": "r²SCAN", "starting_structure": "a calculated one from the Materials Project"}, "values": {"band_gap_in_PBEsol-1/2_in_eV": 0.83, "excess_of_the_least_direct_gap_over_the_band_gap_in_PBEsol-1/2_in_eV": 0.09}, "notes_on_the_results": {"notes": ["Band gap in PBEsol-1/2, by VASP, on the structure and in the magnetic order that r²SCAN gave: 0.83 eV, from the top of the valence bands at a point near k = (0.55, 0.55, 0) in the majority spin to the bottom of the conduction bands at Γ in the other. The least direct gap within one spin is 0.92 eV, at a point near k = (0.86, 0, 0). It began from free atoms with the ground state's moments, so a shell that has a choice of orbitals may have filled others than the ground state's. Here k is in the reciprocal axes of the conventional cell.", "In plain PBEsol, the valence top's projection on the atoms' orbitals is 70% Se p and 23% Cr d. Cr 3d held at least a quarter of the top at a later stage, once another shell had been corrected. Half an electron was taken from each of Se 4p and Cr 3d.", "The radii were scanned on a coarser k-mesh, where plain PBEsol gives no gap. Each shell was scanned with the other kept shells corrected. With Se 4p's potential cut off at 1.55, 1.81 and 2.12 Å, the gap is 0.77, 0.83 and 0.61 eV, against 0.00 without it, so 1.73 Å was taken, at the peak of a curve through those. With Cr 3d's potential cut off at 1.54, 1.81 and 2.11 Å, the gap is 0.81, 0.84 and 0.84 eV, against 0.81 without it, so 1.90 Å was taken, at the peak of a curve through those.", "With the correction, the projection is 55% Cr d and 40% Se p at the valence top, and 70% Cr d and 21% Zn s at the conduction bottom. Both edges have much Cr d in them. The correction lowers all of a shell's orbitals alike, so the method is unreliable for such a gap.", "Band gap in r²SCAN itself, by our DFT code in the ground state: 0.68 eV, from the top of the valence bands at Γ in the majority spin to the bottom of the conduction bands at Γ in the other.", "Moments within atomic spheres in PBEsol-1/2: Cr 2.88 μB (r²SCAN has 2.92)."], "on_the_method": {"caveats": ["The least direct gap within one spin is 0.92 eV, at a point near k = (0.86, 0, 0). It began from free atoms with the ground state's moments, so a shell that has a choice of orbitals may have filled others than the ground state's.", "With the correction, the projection is 55% Cr d and 40% Se p at the valence top, and 70% Cr d and 21% Zn s at the conduction bottom. Both edges have much Cr d in them. The correction lowers all of a shell's orbitals alike, so the method is unreliable for such a gap."]}}, "run_times": {"this_calculation": ["VASP, PBEsol-1/2 ground state and band-edge search, with the coarser runs that choose the correction (14 atoms, 4×4×4 k-mesh, spin-polarised): 12 min on 16 vCPUs (AMD EPYC)."]}}